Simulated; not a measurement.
{"formula": "Lu4CoB13", "space_group": "P4/mnc", "property": "relaxed structure and formation energy", "method": {"name": "r²SCAN", "program": "dft", "known_error": "On alloys and other crystals with few anions or none in our tests, it missed measured formation enthalpies by 0.05 eV per atom and volumes by 1.5% on average. Its competing phases and elements may have used any of our builds. Put on one zero, their energies agreed within 0.13 meV per atom in nine of ten, but about one magnetic run in fifty ended in another state."}, "notes": ["The hull is built from a list of measured and predicted phases of these elements, in the same method. Most of those were relaxed by a learned potential and then loosely by DFT, which in a few left the potential's cell as it was.", "In our tests the cohesive energies of 22 transition metals missed by 0.4 eV per atom on average, and a compound carries its elements' errors in proportion.", "The states at the Fermi level are averaged over about 0.1 eV.", "A label such as B1 counts that element's sites, in the structure's order.", "The formation energy is relative to hcp Lu (ferromagnetic in r²SCAN, unlike the real metal; the moments lower that metal by about 25 meV per Lu atom), ferromagnetic fcc Co (lower in r²SCAN than its usual form) and α-rhombohedral B.", "Our list of phases has no other structure of this formula, so none was compared.", "r²SCAN puts the magnetic metals Cr, Fe and Co too low in energy beside many of their compounds, so one that has been made can seem unstable, most of all where that element is among its competing phases. In our tests, the formation energies of CoSb, Co₂P, Zr₂Co, HfCo₂, FeGe, FeSi and Cr₃Si lay about 0.1 to 0.2 eV per atom above measured ones, but those of Pt's alloys with Cr or Fe (CrPt₃, FePt, FePt₃ and Fe₃Pt) lay about as far below."], "caution": "Some of these results are doubtful; see the notes after them.", "values": {"formation_energy_eV_per_atom": -0.556, "energy_above_hull_meV_per_atom": 100, "cohesive_energy_eV_per_atom": 6.25, "band_gap_eV": 0.0, "states_at_fermi_level_per_eV_per_atom": 0.23, "unenhanced_sommerfeld_coefficient_mJ_per_K2_per_mol_of_atoms": 0.53, "density_g_per_cm3": 8.59, "volume_Å3_per_atom": 9.66, "magnetic_order": "none", "dimensions_of_bonding": 3, "is_polar": false, "nearest_neighbours_Å": {"B–B": 1.76, "Co–B": 2.12, "Lu–B": 2.51}, "neighbours": {"Lu": "15 B at 2.51 to 2.86 Å, 1 Co at 2.66 Å and 2 Lu at 3.36 Å", "Co": "8 B at 2.12 Å and 4 Lu at 2.66 Å", "B1": "8 B at 2.08 Å and 4 Lu at 2.61 Å", "B2": "3 B (2 at 1.76 and 1 at 1.82 Å) and 6 Lu (2 at 2.66, 2 at 2.67 and 2 at 2.86 Å)", "B3": "4 B (1 at 1.76, 2 at 1.79 and 1 at 2.08 Å), 1 Co at 2.12 Å and 4 Lu at 2.51 to 2.64 Å"}, "lowest_mixture_of_other_formulas": [{"formula": "Lu2CoB6", "space_group": "Pbam", "share_of_atoms": 0.5, "formation_energy_eV_per_atom": -0.688, "structure_is_from": "the Materials Project"}, {"formula": "LuB4", "space_group": "P4/mbm", "share_of_atoms": 0.417, "formation_energy_eV_per_atom": -0.597, "structure_is_from": "the Materials Project"}, {"formula": "LuB2", "space_group": "P6/mmm", "share_of_atoms": 0.083, "formation_energy_eV_per_atom": -0.769, "structure_is_from": "the Materials Project"}], "energy_above_that_mixture_meV_per_atom": 100}, "measured": ["Measured at an unlisted temperature: a = 7.093 Å and c = 7.594 Å (Izvestiya Akademii Nauk SSSR, Neorganicheskie Materialy 24, 1270, 1988; COD 1511400). The relaxed volume is 9.0% smaller. In the measured cell, the relaxed fractional coordinates put every atom within 0.16 Å of its measured place. One B atom's nearest neighbours in the measured crystal include B at 2.40 Å, and in the relaxed one those two lie 2.08 Å apart.", "Measured: volume 10.61 Å³/atom (diffraction)."], "structure": {"cell": {"a": 7.193, "c": 6.721}, "sites": [["Lu", "8h", 0.1849, 0.3197, 0], ["Co", "2a", 0, 0, 0], ["B", "2b", 0, 0, 0.5], ["B", "8g", 0.0895, 0.5895, 0.25], ["B", "16i", 0.039, 0.8288, 0.2534]], "relaxed_in": "r²SCAN", "before_relaxation": {"source": "a measured one from the Crystallography Open Database", "space_group": "P4/mnc", "cell": {"a": 7.093, "c": 7.594}, "sites": [["Lu", "8h", 0.193, 0.332, 0], ["Co", "2a", 0, 0, 0], ["B", "2b", 0, 0, 0.5], ["B", "8g", 0.091, 0.591, 0.25], ["B", "16i", 0.039, 0.823, 0.233]]}}, "notes_on_the_results": {"notes": ["DFT reaches this structure both by itself and after a learned potential has taken the relaxation's first steps. No distortion of lower symmetry was looked for, except any that an order of spins or orbitals brings, so the crystal may be unstable against one.", "Its volume ends 9% smaller and its cell's c ends 11% shorter than in the measured structure from which it began, which is beyond the usual error.", "The relaxed crystal is itself among the listed phases, one from the Materials Project, and the Materials Project or the COD lists a sample in its space group.", "No lower state came from starting with parallel or opposed spins."]}, "run_times": {"relaxation_and_ground_state": ["The learned potential PET-OMat, first guess at the structure, which DFT may not use (36 atoms): 10 s on 4 vCPUs (AMD EPYC).", "r²SCAN single point, 3 runs (36 atoms): from 28 s (96 k-points, light settings) to 40 s (36 k-points, spin-polarised) on 4 vCPUs, summing to 1.7 min.", "r²SCAN single point, 9 runs: from 9 s (36 atoms, 150 k-points, light settings) to 46 s (72 atoms, 75 k-points, spin-polarised, light settings) on 16 vCPUs (AMD EPYC), summing to 3.3 min.", "r²SCAN relaxation, 4 runs (36 atoms): from 9 s (48 k-points, 3 steps) to 30 s (36 k-points, spin-polarised, 8 steps) on 16 vCPUs (AMD EPYC), summing to 83 s.", "r²SCAN single point with band energies (36 atoms, 128 k-points, bands at 88 k-points): 26 s on 16 vCPUs (AMD EPYC).", "Together these used 90 vCPU-minutes."]}}